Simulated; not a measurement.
{"formula": "Ti3P2S8", "space_group": "P-3m1", "property": "magnetic ordering temperature, exchange couplings and magnons", "method": {"name": "r²SCAN linear response, with a classical Monte Carlo", "program": "The DFT code and UppASD 6.0.2"}, "notes": ["The spins are turned slightly, with all the electrons free to relax, and the energy is mapped on E = −Σ J e·e over pairs of unit vectors, so a positive J favours parallel spins.", "The Curie–Weiss temperature is much rougher than an ordering temperature, and can have the wrong sign where couplings compete.", "A coupling's neighbours are the number of such pairs that an atom of its first site has, on average.", "The remaining notes are on the crystal's structure and ground state.", "Without a U, r²SCAN+rVV10 can turn an insulating sulfide or selenide with moments into a metal, as r²SCAN did GaV₄S₈ in our tests, though most such metals had no gap in HSE06 either.", "r²SCAN+rVV10 can give a metal moments that are too large, or that the real one lacks, and can choose the wrong order."], "caution": "Some of these results are doubtful; see the notes after them.", "structure": {"cell": {"a": 6.932, "c": 7.063}, "sites": [["Ti", "3e", 0.5, 0, 0], ["P", "2d", "1/3", "2/3", 0.3465], ["S", "2d", "1/3", "2/3", 0.8092], ["S", "6i", 0.1725, 0.8275, 0.2159]], "relaxed_in": "r²SCAN+rVV10", "starting_structure": "a calculated one from the Open Quantum Materials Database"}, "values": {"curie_temperature_K": 177, "mean_field_temperature_K": 309, "curie_weiss_temperature_K": 309, "model_keeps_the_order": true, "magnon_bandwidth_meV": 376, "spin_wave_stiffness_meV_Å2": 573, "exchange_stiffness_pJ_per_m": 1.6, "mean_spins_with_what_they_induce_μB": {"Ti": 0.67}, "chief_couplings": [{"pair": "Ti–Ti", "distance_Å": 3.47, "neighbours": 4, "J_meV": 20.2}, {"pair": "Ti–Ti", "distance_Å": 6.0, "neighbours": 4, "J_meV": -1.6}, {"pair": "Ti–Ti", "distance_Å": 6.93, "neighbours": 2, "J_meV": -2.8}, {"pair": "Ti–Ti", "distance_Å": 6.93, "neighbours": 4, "J_meV": 0.8}, {"pair": "Ti–Ti", "distance_Å": 7.06, "neighbours": 2, "J_meV": 1.2}, {"pair": "Ti–Ti", "distance_Å": 7.87, "neighbours": 8, "J_meV": 0.8}]}, "ground_state": {"method": "r²SCAN+rVV10", "program": "dft", "energy_above_hull_meV_per_atom": 128, "magnetic_order": "ferromagnetic"}, "notes_on_the_results": {"notes": ["In this calculation it is a metal.", "All of one atom's couplings add up to: Ti +80.0 meV. The model fades them out between 12 and 24 Å, and each sum is of the faded ones, though the chief couplings are given whole.", "In the model this order is stable against every small turn, so no spiral, canting or other order lies lower.", "Moments this small change their size as they turn, which the model leaves out, so the temperatures may be wrong by a factor of two or more.", "The magnons are from linear spin-wave theory without anisotropy. Their stiffness is the geometric mean of three principal values that run from 470 to 860 meV Å². The higher magnons would be broadened by the electrons' spin flips. The model holds these small moments at a fixed size, so its magnons may be far off.", "The response is on a k-mesh of 336 points, with a smearing of 0.1 eV.", "A metal's distant couplings converge slowly. In our test on 142 metals of up to 16 atoms, by the force theorem, a k-mesh 1.5 times as fine, with the couplings faded out by 36 Å, changed the mean-field temperature by a median 1%. It changed those stiffnesses and magnon speeds that we would give as values by a median 3%, and one in ten by over 14%, and it reversed the order's stability against small turns in 9 of the metals."]}, "run_times": {"this_property": ["r²SCAN single point (13 atoms, 4×4×4 k-mesh, spin-polarised, light settings): 16 s on 4 vCPUs (AMD EPYC).", "r²SCAN single point with exchange couplings (13 atoms, 336 k-points, spin-polarised): 4.3 min on 8 vCPUs (Intel Xeon).", "UppASD, classical Heisenberg Monte Carlo temperature scan with the model's ground state and spin waves (3 spins and 897 couplings per cell, supercells of some thousands of spins): 4.0 min on 2 vCPUs (AMD EPYC).", "Together these used 43 vCPU-minutes."]}}